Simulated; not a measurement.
{"material": "amorphous Nb₀.₉Al₀.₁O₂.₄ on Ge", "family": "amorphous insulators on silicon, germanium and other cubic channels", "design": {"channel": "Ge", "host": "Nb", "guest": "Al", "share": 0.1, "nitrogen": 0}, "what": "one cell of amorphous Nb₀.₉Al₀.₁O₂.₄", "formula": "Al3Nb27O72", "method": "Quenched from the melt with the learned potential PET-MAD, which also gave the vibrations, and relaxed with its cell in r²SCAN (our DFT code). The gap with vibrations is from one snapshot, so its difference from the gap at rest is noisy. A gap is at Γ. It passes over one filled level for every 20 anions, and up to as many empty ones that are spread over fewer than ten atoms. Our DFT code is version 0.2.0, and VASP is version 6.6.1, in our patched build r10. PET-MAD gives forces in two ways, as the gradient of its energy and by a quicker direct prediction, which needn't agree with it. This cell was quenched with the gradient, and the glasses in the method's own check against measurements with the direct forces. The optical permittivity is from r²SCAN in VASP.", "check_against_measurements": {"summary": "This method failed its check, against internal photoemission from one group on 12 channels and photoemission from seven groups on silicon. Between channels, a change in the insulator's conduction edge over the channel's valence edge was 0.68 eV off (root mean square), where 0.5 was allowed and predicting no change gives 0.70. A change of insulator was 0.69 eV off for electrons, against 0.64, and 0.87 for holes, against 0.92. Without silica, both were about twice as far off as predicting no change. Against internal photoemission, the conduction edges of insulators other than silica lay 0.5 eV too low on silicon, on average, and 0.5 eV too high on germanium. Barriers for holes were 0.7 eV too high on average, and Al₂O₃'s and HfO₂'s on silicon 0.9 to 2.3 eV too high. Nine of the alloy channels weren't compared, SiGe among them. The channel's gap, which the barrier for electrons subtracts, is unchecked, as are the density, the permittivity and the bonds.", "properties": {}}, "caveats": ["By our own rule, a cell is partly crystallised if its cations' strongest Bragg peak is over half a perfect crystal's. Glassy ones have 0.15 to 0.4 of it, and some lie between.", "The hybrid's gaps of these glasses can miss those of real films by about 2 eV either way. Silica's is 9.9 eV against a measured 8.9 (Afanas'ev and Stesmans, 2000)."], "quench_ps": 14.1, "partly_crystallised": false, "density_g_cm3": 3.877, "optical_permittivity_zz": 3.981, "gap_ev": {"r2scan": 3.549, "hse06": 4.577, "dielectric_dependent_pbe0": 5.351, "dielectric_dependent_pbe0_with_vibrations": 4.908}, "cations": {"Al": {"anions_around": 5.0, "median_bond_angstrom": 1.824}, "Nb": {"anions_around": 5.407, "median_bond_angstrom": 1.946}}, "largest_force_left_ev_angstrom": 0.058, "structure_from_learned_potential": {"lattice_angstrom": [[11.823, 0.0, 0.0], [0.0, 11.823, 0.0], [0.0, 0.0, 11.823]], "sites_fractional": [["O", 0.1942, 0.1305, 0.844], ["O", 0.9708, 0.4639, 0.7682], ["O", 0.6314, 0.1576, 0.7744], ["O", 0.1468, 0.612, 0.766], ["Nb", 0.2606, 0.2486, 0.5744], ["Nb", 0.5219, 0.2022, 0.4041], ["O", 0.1417, 0.2932, 0.4523], ["Nb", 0.9331, 0.113, 0.7394], ["O", 0.4654, 0.7455, 0.7216], ["O", 0.3029, 0.9657, 0.2736], ["Nb", 0.0717, 0.5862, 0.4193], ["O", 0.4473, 0.8402, 0.1462], ["O", 0.5167, 0.5045, 0.7268], ["O", 0.9891, 0.7824, 0.6867], ["O", 0.4035, 0.823, 0.9246], ["Nb", 0.1505, 0.4526, 0.7845], ["Nb", 0.4417, 0.8979, 0.7895], ["Nb", 0.1079, 0.7674, 0.7682], ["O", 0.3779, 0.2248, 0.4618], ["Nb", 0.1223, 0.2117, 0.9583], ["O", 0.6244, 0.7272, 0.1005], ["O", 0.8049, 0.0794, 0.61], ["O", 0.7463, 0.1295, 0.3655], ["Al", 0.0216, 0.3335, 0.5428], ["O", 0.7924, 0.2843, 0.1994], ["O", 0.0053, 0.4867, 0.5159], ["O", 0.3594, 0.0379, 0.7795], ["O", 0.123, 0.3714, 0.9223], ["O", 0.6599, 0.302, 0.4651], ["O", 0.201, 0.4923, 0.354], ["O", 0.7669, 0.4662, 0.339], ["O", 0.0633, 0.9737, 0.2943], ["O", 0.2019, 0.6425, 0.4982], ["Nb", 0.3364, 0.5515, 0.4666], ["O", 0.5003, 0.078, 0.3135], ["O", 0.8093, 0.0496, 0.839], ["O", 0.768, 0.341, 0.675], ["O", 0.0763, 0.7812, 0.929], ["O", 0.2133, 0.1058, 0.6014], ["O", 0.0678, 0.3381, 0.2031], ["O", 0.2251, 0.8748, 0.7374], ["Nb", 0.1738, 0.0416, 0.2063], ["Nb", 0.4562, 0.4366, 0.2019], ["Al", 0.206, 0.0258, 0.7308], ["O", 0.913, 0.2975, 0.4378], ["O", 0.5972, 0.1138, 0.5285], ["O", 0.698, 0.1872, 0.0075], ["Nb", 0.7505, 0.0125, 0.4776], ["O", 0.5473, 0.6595, 0.911], ["Nb", 0.8208, 0.4429, 0.7843], ["Nb", 0.3838, 0.178, 0.8873], ["O", 0.4519, 0.5686, 0.1094], ["O", 0.2873, 0.2191, 0.0067], ["O", 0.2865, 0.6982, 0.0613], ["O", 0.5306, 0.3113, 0.2889], ["O", 0.0907, 0.1274, 0.0903], ["O", 0.6341, 0.9119, 0.259], ["O", 0.8693, 0.9249, 0.4097], ["Nb", 0.5874, 0.6329, 0.7575], ["Nb", 0.7163, 0.8463, 0.1496], ["O", 0.4962, 0.0931, 0.952], ["O", 0.7914, 0.3724, 0.9195], ["O", 0.8058, 0.4913, 0.1033], ["Al", 0.4275, 0.3819, 0.7386], ["O", 0.8732, 0.9008, 0.1714], ["O", 0.141, 0.3589, 0.6522], ["O", 0.4525, 0.9183, 0.6168], ["O", 0.5842, 0.3891, 0.0937], ["Nb", 0.6691, 0.0575, 0.9102], ["O", 0.9726, 0.2281, 0.6418], ["O", 0.436, 0.6551, 0.5237], ["O", 0.3396, 0.4299, 0.5585], ["O", 0.4641, 0.3092, 0.8679], ["O", 0.3364, 0.2547, 0.7114], ["O", 0.316, 0.3743, 0.1891], ["O", 0.2065, 0.9389, 0.0767], ["Nb", 0.65, 0.2282, 0.6396], ["O", 0.5882, 0.9355, 0.8189], ["O", 0.0473, 0.013, 0.7293], ["Nb", 0.7242, 0.3335, 0.0648], ["O", 0.0704, 0.7679, 0.1872], ["Nb", 0.1627, 0.7897, 0.0632], ["O", 0.433, 0.5164, 0.3362], ["O", 0.9827, 0.189, 0.8755], ["O", 0.997, 0.7276, 0.4015], ["O", 0.3026, 0.4539, 0.791], ["O", 0.2254, 0.1747, 0.2718], ["Nb", 0.8414, 0.5584, 0.2367], ["Nb", 0.782, 0.2961, 0.3627], ["Nb", 0.9555, 0.849, 0.2961], ["Nb", 0.5239, 0.7961, 0.5555], ["O", 0.9921, 0.5435, 0.2752], ["Nb", 0.1838, 0.3332, 0.2887], ["O", 0.6519, 0.8937, 0.5018], ["O", 0.7435, 0.5797, 0.7872], ["O", 0.8127, 0.7168, 0.2436], ["O", 0.4621, 0.8248, 0.3973], ["O", 0.527, 0.3136, 0.6406], ["Nb", 0.4562, 0.9215, 0.2795], ["O", 0.6947, 0.9432, 0.025], ["Nb", 0.4654, 0.7141, 0.0392], ["O", 0.6431, 0.7069, 0.6225]]}, "structure_after_r2scan": {"lattice_angstrom": [[11.587, 0.003, -0.204], [0.003, 11.714, 0.605], [-0.204, 0.605, 11.841]], "sites_fractional": [["O", 0.1905, 0.1338, 0.8405], ["O", 0.9629, 0.4464, 0.7304], ["O", 0.5763, 0.1692, 0.7967], ["O", 0.1156, 0.6177, 0.7385], ["Nb", 0.265, 0.2601, 0.5662], ["Nb", 0.5181, 0.1935, 0.4173], ["O", 0.133, 0.2981, 0.4329], ["Nb", 0.914, 0.1117, 0.7055], ["O", 0.464, 0.7248, 0.7351], ["O", 0.3321, 0.9705, 0.2148], ["Nb", 0.0678, 0.6055, 0.37], ["O", 0.5329, 0.8575, 0.1397], ["O", 0.5028, 0.5055, 0.8352], ["O", 0.9801, 0.8012, 0.8134], ["O", 0.4086, 0.7964, 0.9324], ["Nb", 0.1418, 0.457, 0.7532], ["Nb", 0.4317, 0.8863, 0.7824], ["Nb", 0.1187, 0.7528, 0.8151], ["O", 0.3692, 0.2453, 0.4405], ["Nb", 0.0963, 0.2097, 0.9344], ["O", 0.6626, 0.6954, 0.1467], ["O", 0.8127, 0.0421, 0.5936], ["O", 0.7042, 0.1424, 0.3916], ["Al", 0.0192, 0.3462, 0.5173], ["O", 0.7856, 0.2774, 0.2147], ["O", 0.0279, 0.4997, 0.485], ["O", 0.3566, 0.0332, 0.7926], ["O", 0.1302, 0.3696, 0.8986], ["O", 0.6441, 0.3128, 0.4911], ["O", 0.1989, 0.5043, 0.3077], ["O", 0.7177, 0.483, 0.31], ["O", 0.0919, 0.9667, 0.2646], ["O", 0.2153, 0.6671, 0.4269], ["Nb", 0.3412, 0.5652, 0.4256], ["O", 0.4902, 0.0665, 0.3416], ["O", 0.7874, 0.0635, 0.8208], ["O", 0.7696, 0.2811, 0.7048], ["O", 0.1556, 0.7009, 0.9711], ["O", 0.2202, 0.1122, 0.6039], ["O", 0.0647, 0.353, 0.1852], ["O", 0.2211, 0.8743, 0.7601], ["Nb", 0.1929, 0.0628, 0.168], ["Nb", 0.4708, 0.4291, 0.192], ["Al", 0.1978, 0.0292, 0.7358], ["O", 0.8861, 0.3352, 0.4284], ["O", 0.5465, 0.1351, 0.5709], ["O", 0.7038, 0.1782, 0.0076], ["Nb", 0.7509, 0.9938, 0.459], ["O", 0.6071, 0.6952, 0.9304], ["Nb", 0.8299, 0.3995, 0.7921], ["Nb", 0.3754, 0.1459, 0.9127], ["O", 0.4709, 0.5644, 0.0836], ["O", 0.2729, 0.1523, 0.0348], ["O", 0.3486, 0.7315, 0.1466], ["O", 0.5561, 0.3098, 0.2942], ["O", 0.0592, 0.1341, 0.0741], ["O", 0.662, 0.9321, 0.2859], ["O", 0.8827, 0.9356, 0.4005], ["Nb", 0.5953, 0.624, 0.7986], ["Nb", 0.7204, 0.8583, 0.1639], ["O", 0.4951, 0.0668, 0.9851], ["O", 0.8435, 0.3533, 0.9451], ["O", 0.7878, 0.4963, 0.0852], ["Al", 0.424, 0.3914, 0.7728], ["O", 0.8657, 0.9459, 0.1766], ["O", 0.138, 0.3537, 0.6361], ["O", 0.4352, 0.8999, 0.6167], ["O", 0.5866, 0.3717, 0.0811], ["Nb", 0.6632, 0.0581, 0.9114], ["O", 0.9656, 0.2268, 0.6067], ["O", 0.4437, 0.6401, 0.5228], ["O", 0.3138, 0.439, 0.5148], ["O", 0.4162, 0.2961, 0.8993], ["O", 0.359, 0.2725, 0.6913], ["O", 0.3298, 0.3673, 0.1797], ["O", 0.1831, 0.925, 0.0544], ["Nb", 0.6109, 0.252, 0.6602], ["O", 0.5722, 0.9386, 0.8194], ["O", 0.0396, 0.0214, 0.7232], ["Nb", 0.7336, 0.3209, 0.0688], ["O", 0.0893, 0.7486, 0.2131], ["Nb", 0.1985, 0.7749, 0.1005], ["O", 0.4455, 0.5206, 0.3105], ["O", 0.9681, 0.1993, 0.8421], ["O", 0.9869, 0.7362, 0.4026], ["O", 0.296, 0.4728, 0.7535], ["O", 0.2179, 0.1745, 0.2604], ["Nb", 0.7984, 0.5806, 0.2036], ["Nb", 0.7459, 0.3219, 0.3659], ["Nb", 0.9672, 0.8652, 0.2841], ["Nb", 0.5199, 0.7748, 0.5684], ["O", 0.9502, 0.5544, 0.2594], ["Nb", 0.1822, 0.3429, 0.2755], ["O", 0.644, 0.887, 0.512], ["O", 0.7359, 0.5243, 0.789], ["O", 0.844, 0.7475, 0.2243], ["O", 0.4629, 0.8198, 0.3922], ["O", 0.5411, 0.3859, 0.6758], ["Nb", 0.4784, 0.9245, 0.2741], ["O", 0.7082, 0.9266, 0.0139], ["Nb", 0.4983, 0.7213, 0.0554], ["O", 0.6434, 0.6929, 0.6449]]}, "run_times": ["r²SCAN and HSE06 on the channel's crystal in our DFT code (8 atoms): 44 s on 16 vCPUs (Intel Xeon).", "melt and quench of the insulator on the channel with PET-MAD, 10 runs (233 atoms): 970 to 1,464 s each on 16 vCPUs (AMD EPYC).", "r²SCAN relaxation of the stack in our DFT code, 10 runs (233 atoms): 379 to 1,025 s each on 16 vCPUs (AMD EPYC, Intel Xeon).", "melt, quench and vibrations of the glass with PET-MAD, on its energy's gradient, 6 runs (102 atoms): 2,949 to 3,103 s each on 4 vCPUs (AMD EPYC).", "r²SCAN relaxation of the glass in our DFT code, 6 runs (102 atoms): 189 to 676 s each on 16 vCPUs (AMD EPYC, Intel Xeon).", "levels of the glass in our DFT code, once with HSE06 and twice with dielectric-dependent PBE0, 6 runs (102 atoms): 336 to 571 s each on 16 vCPUs (AMD EPYC, Intel Xeon)."]}